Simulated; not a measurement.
{"formula": "Sc2Co2Si", "space_group": "Immm", "property": "magnetic moments under pressure", "method": {"name": "r²SCAN, from cells of slightly less and more volume with the shape and atoms relaxed, at 0 K", "program": "dft", "known_error": "In our tests of r²SCAN on three strongly magnetic metals, the net moment's fall with pressure was within 12% of the measured one in two of them, but three times too small in YFe₂, and in 29 crystals whose d ln m/d ln V was 1 or more, another meta-GGA found no magnetic order in half, and typically differed by a factor of two in the rest."}, "notes": ["The remaining notes are on the crystal's structure and ground state.", "r²SCAN puts the magnetic metals Cr, Fe and Co too low in energy beside many of their compounds, so one that has been made can seem unstable, most of all where that element is among its competing phases.", "r²SCAN can give a metal moments that are too large, or that the real one lacks, and can choose the wrong order."], "values": {"log_moment_slope_with_log_volume": 2.92, "hydrostatic_bulk_modulus_GPa": 120}, "structure": {"cell": {"a": 3.874, "b": 4.984, "c": 7.913}, "sites": [["Sc", "4i", 0, 0, 0.2967], ["Co", "4g", 0, 0.2741, 0], ["Si", "2b", 0, 0.5, 0.5]], "relaxed_in": "r²SCAN", "starting_structure": "a calculated one from the Alexandria database"}, "ground_state": {"method": "r²SCAN", "program": "dft", "energy_above_hull_meV_per_atom": 84, "magnetic_order": "ferromagnetic"}, "notes_on_the_results": {"notes": ["With 2% less and more volume (steps of 0.02 in ln V), and the shape and atoms relaxed, in the same magnetic order, the pressure changes by +2.50 and −2.31 GPa, which is a bulk modulus of 120 GPa. Each 1% of volume changes a by 0.30%, b by 0.21% and c by 0.48%.", "The integral of the spin density's size, which is 0.70 μB per atom, changes by −6.05% when squeezed and by +5.62% when stretched, so d ln m/d ln V is 2.92. The net moment changes by −0.020 and +0.028 μB per formula unit."]}, "run_times": {"this_property": ["r²SCAN relaxation in a fixed cell, 6 runs (5 atoms, 1,280 k-points, spin-polarised): from 13 s to 24 s (both of those: 3 steps) on 16 vCPUs (Intel Xeon), summing to 1.9 min."]}}